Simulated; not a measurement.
{"formula": "HgI3", "space_group": "C2", "property": "refractive index and optical absorption", "method": {"name": "r²SCAN+rVV10 by independent particles, moved to HSE06's gap, without excitons, local fields, phonons or spin–orbit coupling", "program": "dft", "known_error": "In our tests on 54 crystals with direct gaps over 1.2 eV, it missed the refractive index measured below the gap by 3% on average, while Abbe numbers were about a quarter too high, and absorption near the edge was often only half the measured."}, "notes": ["Local fields, which are strong in a molecule or a molecular ion, would lower the index most along its bonds, and can halve the birefringence. If p, d or f levels of Hg and I form a band edge, spin–orbit coupling mixes them, which can brighten a weak or forbidden transition, though not one that parity forbids, and can shrink the spread between polarisations.", "The onsets share the error of HSE06's gap. In our tests on 150 semiconductors to which it gave 1 to 4 eV, HSE06 missed the measured gap by 0.3 eV on average, and was up to about 1 eV too narrow in ionic ones.", "Coordinates of k are in the reciprocal axes of the conventional cell.", "The remaining notes are on the crystal's structure and ground state.", "The gap of a halide in r²SCAN+rVV10 is typically 25 to 35% too narrow, by our tests.", "With spin–orbit coupling a gap in r²SCAN+rVV10 is usually too narrow, so it needn't be nearer the real one than the gap without."], "caution": "Some of these results are doubtful; see the notes after them.", "structure": {"cell": {"a": 12.487, "b": 6.898, "c": 8.508, "beta": 118.06}, "sites": [["Hg", "4c", 0.1863, 0, 0.0804], ["I", "2a", 0, 0.7259, 0], ["I", "2b", 0, 0.7549, 0.5], ["I", "4c", 0.1089, 0.2548, 0.788], ["I", "4c", 0.2364, 0.2625, 0.3658]], "relaxed_in": "r²SCAN+rVV10", "starting_structure": "a calculated one from the Open Quantum Materials Database"}, "values": {"refractive_index_at_long_wavelengths": 2.51, "electronic_permittivity": 6.3, "refractive_index_at_589_nm": 2.91, "refractive_index_at_589_nm_by_polarisation": {"at 6° from c": 2.36, "along b": 2.52, "nearly perpendicular to the bc plane": 3.68}, "birefringence_at_long_wavelengths": 0.81, "birefringence_at_589_nm": 1.32, "abbe_number": null, "onset_of_direct_absorption_at_1_per_μm_eV": 2.5, "onset_above_band_gap_eV": 0.1, "onset_of_direct_absorption_at_10_per_μm_eV": 2.67, "direct_absorption_at_589_nm_per_μm": 0, "efficiency_of_an_ideal_solar_cell_0.5_μm_thick_by_direct_absorption_percent": 11.9}, "ground_state": {"method": "r²SCAN+rVV10", "program": "dft", "energy_above_hull_meV_per_atom": 8, "magnetic_order": "none"}, "notes_on_the_results": {"notes": ["Every transition is moved up by 0.55 eV, which makes the least direct gap 2.49 eV, as in HSE06. The band gap in HSE06 is 2.40 eV, and without phonons nothing is absorbed between the two.", "The transition across r²SCAN+rVV10's least direct gap, at the zone-boundary point k = (1, 0, 0), is forbidden or nearly so: its Kane energy 2|p|²/m is under 0.01 eV. The first transition at that point whose mean Kane energy is 1 eV or more lies 0.61 eV higher.", "Some polarisation reaches 1 per μm at 2.49 eV, and at 2.65 eV all of them do, a spread of 0.16 eV. The first polarisation lies at 8° from a and the last nearly perpendicular to the ab plane, 89° apart.", "Up to 9 eV, the mean ε₂, smoothed by 0.1 eV, has peaks of 12 at 3.1 eV and 6.1 at 7.8 eV.", "The mean index rises by 0.7186 from 656 to 486 nm, for an Abbe number of 2.7, which doesn't count, since the crystal absorbs at or near those wavelengths.", "Sunlight (AM1.5G) offers 7.5 mA/cm² above the band gap of 2.40 eV, of which a film 500 nm thick on a mirror, with no reflection at its front, absorbs 6.2 by direct transitions. With only the radiative loss of a perfect absorber with that gap, a film's efficiency would be 11.9%.", "Spin–orbit coupling, which is left out, narrows the least direct gap by 0.31 eV, and may move the onsets by as much. A solar cell's efficiency could be far from this one.", "The remaining notes are on the crystal's structure and ground state.", "Learned potentials relaxed some other structures of this formula and put them higher, and DFT didn't calculate them, so one may still be lower."]}, "run_times": {"this_property": ["HSE06 single point with band energies (8 atoms, 30 k-points, bands at 8 k-points): 43 s on 16 vCPUs (Intel Xeon).", "r²SCAN+rVV10 single point with independent-particle optics (8 atoms, 60 k-points, 126 bands, k·p interpolation between the k-points): 1.9 min on 4 vCPUs (Intel Xeon).", "r²SCAN+rVV10 single point with independent-particle optics (8 atoms, 60 k-points, 1 k-point for the optics, 18 empty bands): 59 s on 4 vCPUs (Intel Xeon).", "Together these used 23 vCPU-minutes."]}}